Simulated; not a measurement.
{"formula": "SrAg2MnBr8", "space_group": "P2/m", "property": "magnetic ground state among collinear orders", "method": {"name": "r²SCAN+U+rVV10 (U = 1.7 eV on Mn)", "program": "dft", "known_error": "On oxides and halides with a U in our tests, it told rightly whether a magnet has a net moment or is an antiferromagnet in 158 of 184, missed measured ordered moments by 0.3 μB on average, and gave an order to 10 of 11 that really have none. Its competing phases and elements may have used any of our builds. Put on one zero, their energies agreed within 0.13 meV per atom in nine of ten, but about one magnetic run in fifty ended in another state."}, "notes": ["The moments are spins alone, and a site's is that within a sphere whose radius is about 0.4 of its atom's shortest bond.", "A label such as Br1 counts that element's sites, in the structure's order.", "The polarisation is averaged over about 0.1 eV."], "caution": "Some of these results are doubtful; see the notes after them.", "values": {"magnetic_order": "ferromagnetic", "kind_of_order_is_decided_in_this_method": true, "net_moment_μB_per_formula_unit": 3.0, "magnetisation_T": 0.1, "site_moments_μB": {"Ag": -0.23, "Mn": 4.31, "Br1": -0.18, "Br2": -0.18, "Br3": -0.05}, "spin_polarisation_at_fermi_level_percent": 91, "whole_band_gap_of_the_insulating_spin_eV": 3.51, "list_of_orders": [{"order": "parallel spins", "energy_meV_per_magnetic_atom": 0}, {"order": "spins opposed in all of the Mn–Mn pairs at 6.76 Å, all at 7.04 Å and none at 8.08 Å", "energy_meV_per_magnetic_atom": 7.2}, {"order": "spins opposed in all of the Mn–Mn pairs at 6.76 Å, all at 7.04 Å and all at 8.08 Å", "energy_meV_per_magnetic_atom": 12.9}, {"order": "spins opposed in none of the Mn–Mn pairs at 6.76 Å, none at 7.04 Å and all at 8.08 Å", "energy_meV_per_magnetic_atom": 20}]}, "structure": {"cell": {"a": 6.742, "b": 8.089, "c": 7.028, "beta": 115.42}, "sites": [["Ag", "2i", 0, 0.254, 0], ["Sr", "1c", 0, 0, 0.5], ["Mn", "1f", 0, 0.5, 0.5], ["Br", "2m", 0.2551, 0, 0.2263], ["Br", "2n", 0.2343, 0.5, 0.2563], ["Br", "4o", 0.2666, 0.2838, 0.7473]], "relaxed_in": "r²SCAN+U+rVV10 (U = 1.7 eV on Mn)", "starting_structure": "a calculated one from the Alexandria database"}, "ground_state": {"method": "r²SCAN+U+rVV10", "program": "dft", "energy_above_hull_meV_per_atom": 62}, "notes_on_the_results": {"notes": ["By their coarse meshes of k-points, the list's energies can be several meV off.", "This is the lowest state found from 22 collinear starts. The list's distances and energies, per Mn, are from rougher runs with fewer k-points, on the structure relaxed from parallel spins. With the two compared states relaxed and with the full k-points, the best other state lies 7.7 meV per Mn higher. The list leaves out further states, from +22 up.", "The electrons with a U may settle in several states, and this is the lowest that a search found in this cell.", "It is a half-metal, with its gap in the minority spin. The polarisation's average reaches an edge of that gap, so the polarisation isn't a half-metal's 100% in the other spin, and the crystal may only be near one.", "The crystal comes out as a metal with its U, which suits insulators: a U favours moments, and an order of charges or orbitals that would open a gap can be missed."]}}